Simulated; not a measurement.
{"formula": "ZnB12O14(OH)10", "space_group": "P2_1/c", "property": "the gap in a hybrid made for molecules, with unscreened exchange at long range", "method": {"name": "a long-range corrected hybrid, starting from the crystal as relaxed in r²SCAN+rVV10", "program": "dft", "settings": {"hybrid": "LC-wPBE"}, "run_in": "LC-ωPBE", "as_run": ["The DFT code calculated the crystal as relaxed in r²SCAN+rVV10, with no atom moved, in LC-ωPBE, which has no exact exchange at short range and 100% at long range, on PBE."], "in_general": "CAM-B3LYP (Yanai et al., 2004) and LC-ωPBE (Vydrov and Scuseria, 2006) lack a crystal's screening. Spin–orbit coupling and zero-point motion are left out. Allowing for those, in our tests CAM-B3LYP's gaps were 1 to 3 eV too wide in semiconductors and main-group oxides, and LC-ωPBE's 4 to 5, reaching 5 and 7 with partly filled d shells. CAM-B3LYP was within about 1 eV in alkali halides and alkaline-earth fluorides. The DFT code gives the levels and the moments. Our own scripts find the band edges, taking levels between the k-mesh's points from a like hybrid of shorter range."}, "notes": ["The DFT code calculated the crystal as relaxed in r²SCAN+rVV10, with no atom moved, in LC-ωPBE, which has no exact exchange at short range and 100% at long range, on PBE."], "values": {"band_gap_by_LC-ωPBE_in_eV": 13.53}, "structure": {"cell": {"a": 11.416, "b": 8.519, "c": 8.615, "beta": 102.65}, "sites": [["Zn", "2a", 0, 0, 0], ["H", "4e", 0.1827, 0.117, 0.3492], ["H", "4e", 0.2093, 0.6421, 0.5066], ["H", "4e", 0.2659, 0.5925, 0.0693], ["H", "4e", 0.3235, 0.2252, 0.7043], ["H", "4e", 0.41, 0.0988, 0.9317], ["B", "4e", 0.0201, 0.247, 0.7511], ["B", "4e", 0.0861, 0.5184, 0.2037], ["B", "4e", 0.1471, 0.2039, 0.557], ["B", "4e", 0.2825, 0.0396, 0.14], ["B", "4e", 0.3512, 0.6011, 0.897], ["B", "4e", 0.4745, 0.5987, 0.7077], ["O", "4e", 0.0106, 0.0775, 0.7678], ["O", "4e", 0.0495, 0.2133, 0.1], ["O", "4e", 0.0842, 0.6762, 0.222], ["O", "4e", 0.1309, 0.202, 0.3812], ["O", "4e", 0.1606, 0.455, 0.116], ["O", "4e", 0.1864, 0.5353, 0.5252], ["O", "4e", 0.2653, 0.2142, 0.1194], ["O", "4e", 0.2751, 0.0033, 0.3042], ["O", "4e", 0.3293, 0.6539, 0.0373], ["O", "4e", 0.3985, 0.0006, 0.1103], ["O", "4e", 0.4196, 0.1422, 0.8295], ["O", "4e", 0.4514, 0.8464, 0.3483]], "relaxed_in": "r²SCAN+rVV10", "starting_structure": "a measured one from the Crystallography Open Database"}, "notes_on_the_results": {"notes": ["Band gap (LC-ωPBE): 13.53 eV, direct, at Γ. The valence bands are as high at the zone-boundary point k = (0.5, 0, 0), to within 0.01 eV. r²SCAN+rVV10's own gap is 6.39 eV, and direct. Here k is in the reciprocal axes of the conventional cell."]}, "run_times": {"this_calculation": ["LC-ωPBE single point (94 atoms, 8 k-points): 2.3 min on 32 vCPUs (AMD EPYC).", "The DFT code, double-range-separated hybrid single point with band energies (94 atoms, 8 k-points, bands at 4 k-points): 7.8 min on 32 vCPUs (AMD EPYC).", "Together these used 5.4 vCPU-hours."]}}